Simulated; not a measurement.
{"formula": "Ga2GeS", "space_group": "I-42d", "property": "surface energy and band edges", "of": {"face": "(0 0 1)", "termination": "half a plane of Ga, with GeS at 1.42 Å beneath it as cut"}, "method": {"name": "r²SCAN on a slab, with HSE06 for the band edges that are marked so", "program": "dft", "known_error": "In our tests on ten faces, ionisation energies were on average 0.4 eV off in HSE06 and 0.8 in r²SCAN, and up to 1.1 and 1.7 too low (MgO), and seven faces' affinities 0.3 and 0.4 eV off on average, and up to 0.9 and 1.2; the surface energy is untested."}, "notes": ["The band edges are the crystal's own, and leave out the face's states in the gap.", "The cut leaves half of one plane on each side, and a face that ends in a whole plane can have very different values.", "The cut breaks 6.4 Ga–Ge (2.41 Å) and 6.4 Ga–S (2.45 Å) bonds per nm², for the two new faces together.", "The slab is bare and stoichiometric. A learned potential (PET-OMat) chose its cut and starting positions, from which r²SCAN relaxed it, with its middle held. A reconstruction may have been missed.", "The remaining notes are on the crystal's structure and ground state.", "The gap in r²SCAN is typically 20 to 30% too narrow, by our tests."], "caution": "Some of these results are doubtful; see the notes after them.", "values": {"surface_energy_J_per_m2": 0.88, "ionisation_energy_eV": 4.92, "electron_affinity_eV": 3.74, "ionisation_energy_hse06_eV": 5.09, "electron_affinity_hse06_eV": 3.52, "gap_at_face_eV": 1.03, "empty_surface_states_below_conduction_bottom_eV": 0.15, "tensile_surface_stress_averaged_over_directions_N_per_m": 0.2, "outer_atoms_move_out_from_slab_middle_A": {"Ga": -1.15}}, "structure": {"cell": {"a": 5.582, "c": 11.331}, "sites": [["Ga", "8d", 0.2438, 0.25, 0.125], ["Ge", "4a", 0, 0, 0], ["S", "4b", 0, 0, 0.5]], "relaxed_in": "r²SCAN", "starting_structure": "a calculated one from the Alexandria database", "slab": {"atoms": 32, "thickness_A": 22.7, "surface_cell": {"a": 5.58, "b": 5.58, "gamma": 90.0}}}, "ground_state": {"method": "r²SCAN", "program": "dft", "energy_above_hull_meV_per_atom": 11, "magnetic_order": "none"}, "notes_on_the_results": {"notes": ["Relaxing moves Ga atoms by up to 1.2 Å, so the values are of a face that has rearranged, and may no longer end as it was cut."]}, "run_times": {"this_property": ["The learned potential PET-OMat, first guess at the structure, which DFT may not use (8 atoms): 8 s on 4 vCPUs (AMD EPYC).", "The learned potential PET-OMat, screening and relaxations of candidate slabs, 3 runs (at most 128 atoms): from 41 s (1 face) to 3.0 min (13 faces) on 16 vCPUs (Intel Xeon), summing to 4.4 min.", "r²SCAN relaxation in a fixed cell, 8 runs (cell with vacuum): from 18 s (24 atoms, 9 k-points, 5 steps) to 1.9 min (64 atoms, 8 k-points, 8 steps) on 16 vCPUs (AMD EPYC), summing to 7.1 min.", "r²SCAN single point, 10 runs: from 9 s (8 atoms, 63 k-points) to 96 s (8 atoms, 1,040 k-points) on 4 vCPUs (AMD EPYC), summing to 5.0 min.", "r²SCAN single point, 13 runs: from 19 s (32 atoms, 12 k-points, cell with vacuum) to 4.0 min (64 atoms, 48 k-points, cell with vacuum) on 16 vCPUs (AMD EPYC), summing to 12 min.", "r²SCAN single point with band energies, 4 runs (cell with vacuum): from 55 s (40 atoms, 9 k-points, bands at 20 k-points) to 2.2 min (64 atoms, 18 k-points, bands at 18 k-points) on 16 vCPUs (AMD EPYC), summing to 6.0 min.", "r²SCAN single point with band energies (8 atoms, 75 k-points, bands at 1 k-point): 6 s on 4 vCPUs (AMD EPYC).", "HSE06 single point with band energies (8 atoms, 75 k-points, bands at 3 k-points): 31 s on 16 vCPUs (Intel Xeon).", "HSE06 single point, 4 runs (cell with vacuum): from 3.1 min (24 atoms, 4 k-points) to 3.2 h (48 atoms, 6 k-points) on 16 vCPUs (AMD EPYC), summing to 4.0 h.", "Together these used 72 vCPU-hours.", "These runs were for 5 cuts of its faces together."]}}